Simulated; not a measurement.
{"formula": "YMg3Ag2", "space_group": "C2/m", "property": "optical response and colour of a metal", "method": {"name": "r²SCAN", "program": "dft", "known_error": "In our tests on 21 metals, its reflectance near 633 nm missed the measured one by 4 percentage points in the median, but by 19 to 28 in copper, TiN and AuAl₂, and in an earlier test by 38 in VN."}, "notes": ["The spectrum is that of independent particles, without local fields or spin–orbit coupling. The free electrons' damping isn't calculated, but taken as 0.1 eV. The transitions between bands are smeared by 0.1 eV, and their lifetimes, which would smooth peaks and dips, are left out.", "A reflectance is a flat surface's at normal incidence, and the colour is that of its mirror reflection in daylight. They and ε are means over polarisations. The film is free-standing and has that mean ε, and the sunlight is AM1.5G. The sphere is far smaller than the wavelength, and a value for a range is a mean over photon energy.", "r²SCAN puts the filled d bands of Ag too high, so any transitions from them begin too low, in a true metal by some tenths of an eV.", "The lowest plasmon is taken as the first energy at which ε₁ rises through zero with an ε₂ under 2, or under 5 if that zero is sharp. The strongest peak of energy loss can lie far higher. Over 8 eV ε₁ often grazes zero, so the plasmon can be many eV wide, and another zero could have counted. Its energy hasn't been tested against measurement."], "structure": {"cell": {"a": 16.296, "b": 4.33, "c": 8.282, "beta": 112.42}, "sites": [["Y", "4i", 0.1186, 0, 0.1516], ["Mg", "4i", 0.053, 0, 0.6884], ["Mg", "4i", 0.3137, 0, 0.1021], ["Mg", "4i", 0.347, 0, 0.5086], ["Ag", "4i", 0.2335, 0, 0.7222], ["Ag", "4i", 0.4929, 0, 0.1627]], "relaxed_in": "r²SCAN", "starting_structure": "a calculated one from the Alexandria database"}, "values": {"unscreened_plasma_energy_of_free_electrons_eV": 4.39, "least_unscreened_plasma_energy_over_polarisations_eV": 3.6, "polarisation_of_plasmon_and_onset": "in the direction in which the crystal conducts best", "lowest_plasmon_eV": 10.97, "interband_onset_eV": null, "reflectance_percent": {"450 nm": 69, "550 nm": 69, "633 nm": 69, "650 nm": 69}, "permittivity_at_633_nm": {"ε1": -12, "ε2": 16}, "interband_ε2": {"0.5 eV": 112, "0.75 eV": 64, "1 eV": 36, "1.25 eV": 24, "1.5 eV": 19, "2 eV": 15, "3 eV": 5.9, "5 eV": 3.0}, "plasmonic_quality_−ε1/ε2_at_633_nm": 0.79, "colour_CIELAB": {"L*": 87, "a*": 0, "b*": 0, "C*": 0}, "sunlight_absorbed_by_an_opaque_piece_percent": 27, "daylight_through_a_10_nm_film_percent": 28, "width_of_hyperbolic_range_eV": 0.0, "absorption_of_a_small_sphere_in_water_um2_per_um3": {"400 to 700 nm": 20, "700 to 1350 nm": 4.1}, "mean_interband_ε2_from_800_to_2500_nm": 45}, "ground_state": {"method": "r²SCAN", "program": "dft", "energy_above_hull_meV_per_atom": 70, "magnetic_order": "none"}, "notes_on_the_results": {"notes": ["The free electrons' plasma energy is 4.39 eV (5.4 along b, 3.9 nearly perpendicular to the ab plane and 3.6 at 4° from a). The plasmon is given for light polarised in the direction in which the crystal conducts best. With the transitions between bands, the lowest plasmon lies at 10.97 eV, where that polarisation's ε₁ rises through zero and ε₂, with the free electrons' part, is 0.68.", "For light polarised in the direction in which the crystal conducts best, the ε₂ of the transitions between bands is already over 1 at 0.3 eV, the lowest energy that is looked at, so no onset is given. A clear window, in which it stays under 1 just above the plasmon, is looked for only where the plasmon lies under 5 eV.", "At 633 nm, by axis, ε is −16 + 13i along a, −13 + 14i along b and −7.6 + 20i perpendicular to the ab plane. Depending on the polarisation, the reflectance runs from 62 to 75%, a contrast of 13 points.", "The absorption of a small sphere of it in water has no strong, clear peak between 0.5 and 5 eV, but rises to 136 μm² per μm³ by 5 eV. The sphere's plasmon needs ε₁ near −3.5 and a small ε₂."]}, "run_times": {"this_property": ["r²SCAN single point with independent-particle optics (12 atoms, 240 k-points, 60-point k-mesh for the optics, 168 bands, k·p interpolation between the k-points): 1.8 min on 16 vCPUs (Intel Xeon)."]}}